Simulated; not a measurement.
{"formula": "K2Ru3O8", "space_group": "C2/m", "property": "altermagnetism and spin splitting", "method": {"name": "r²SCAN", "program": "dft", "known_error": "Its classing of a given order agreed with a second analysis for all 137 antiferromagnets in our tests, so it is as sure as the calculated order and structure."}, "notes": ["These values belong to the calculated collinear order, which may well not be the real one, and another order would have others.", "The remaining notes are on the crystal's structure and ground state.", "r²SCAN can choose the wrong magnetic order, or give one to a crystal that really has none."], "caution": "The crystal's structure or ground state is in some doubt; see the notes after the results.", "values": {"is_altermagnet": false, "largest_spin_moment_within_a_sphere_μB": 1.35}, "structure": {"cell": {"a": 12.583, "b": 6.249, "c": 5.175, "beta": 108.93}, "sites": [["K", "4i", 0.2726, 0, 0.8302], ["Ru", "2a", 0, 0, 0], ["Ru", "4h", 0, 0.2641, 0.5], ["O", "4i", 0.0804, 0, 0.3966], ["O", "4i", 0.4047, 0, 0.5203], ["O", "8j", 0.0837, 0.2167, 0.8799]], "relaxed_in": "r²SCAN", "starting_structure": "a calculated one from the Alexandria database"}, "ground_state": {"method": "r²SCAN", "program": "dft", "energy_above_hull_meV_per_atom": 52, "magnetic_order": "antiferromagnetic"}, "notes_on_the_results": {"notes": ["In the calculated order, spins are opposed in all of the Ru2–Ru2 pairs at 2.95 Å and in all of the Ru1–Ru2 pairs at 3.07 Å. An element's sites are numbered as they come in the structure. The real crystal's pattern can be another.", "It isn't an altermagnet, since a translation takes one spin's atoms to the other's, which makes the two spins' bands the same at every k-point. None of the orders that were searched is one.", "The remaining notes are on the crystal's structure and ground state.", "Without a U, the gap in r²SCAN of a compound with moments on an open d shell can be several times too narrow.", "The ground state leaves out spin–orbit coupling, which is strong on Ru, and can change or remove the moments, and with them the order and any gap."]}}